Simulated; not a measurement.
{"formula": "Na3AmCl6", "space_group": "R3", "property": "refractive index and optical absorption", "method": {"name": "r²SCAN+rVV10 by independent particles, moved to HSE06's gap, without excitons, local fields, phonons or spin–orbit coupling", "program": "dft", "known_error": "We have no test on magnets, and in our tests on 54 other crystals with direct gaps over 1.2 eV, it missed the refractive index measured below the gap by 3% on average."}, "notes": ["Spin–orbit coupling, which is left out, splits a partly filled f shell, and may change the gap and this spectrum markedly.", "The onsets share the error of HSE06's gap. We have no test on such magnets, and in our tests on four magnetic dioxides of actinides HSE06 missed the measured gap by 0.3 eV on average.", "Coordinates of k are in the reciprocal axes of the conventional cell.", "The remaining notes are on the crystal's structure and ground state.", "Nearly all the compounds of Am from which the hull is built are copies of like elements' compounds, so a missing competing phase is likelier than usual.", "A partly filled 5f shell has several states in r²SCAN, and a calculation can end in one that is up to 0.1 eV per atom above the lowest, with another gap and another ranking of the magnetic orders. In our tests against measurement, r²SCAN bound trivalent americium too weakly, by about 0.8 eV for each Am atom, and tetravalent by 0.4. So it can make americium divalent where it really isn't.", "The ground state's moments on americium are the spins alone, without the orbital moments that spin–orbit coupling brings. In trivalent americium, the usual kind, the orbital moment cancels the spin, so americium may really have no moment.", "r²SCAN puts the filled 5f levels of americium too high and the empty ones too low, so the real gap may be much wider than r²SCAN's, as it was by 1.5 to 2 eV in our tests of three dioxides.", "The ground state's two gaps alone don't show whether spin–orbit coupling has inverted the bands.", "With spin–orbit coupling a gap in r²SCAN+rVV10 is usually too narrow, unless the bands are inverted, so it needn't be nearer the real one than the gap without.", "r²SCAN+rVV10 can choose the wrong magnetic order, or give one to a crystal that really has none."], "caution": "Some of these results are doubtful; see the notes after them.", "structure": {"cell": {"a": 6.931, "c": 18.804}, "sites": [["Na", "3a", 0, 0, 0], ["Na", "3a", 0, 0, 0.1984], ["Na", "3a", 0, 0, 0.4951], ["Am", "3a", 0, 0, 0.6925], ["Cl", "9b", 0.0306, 0.3507, 0.7655], ["Cl", "9b", 0.0305, 0.6651, 0.2658]], "relaxed_in": "r²SCAN+rVV10", "starting_structure": "a guess, made by putting other elements into another crystal's structure, with its cell estimated from like compounds, by learned potentials and a fit to DFT's volumes"}, "values": {"refractive_index_at_long_wavelengths": 1.62, "electronic_permittivity": 2.63, "refractive_index_at_589_nm": 1.64, "birefringence_at_long_wavelengths": 0.007, "birefringence_at_589_nm": 0.007, "abbe_number": 44, "onset_of_direct_absorption_at_1_per_μm_eV": 3.12, "onset_above_band_gap_eV": 0.03, "onset_of_direct_absorption_at_10_per_μm_eV": 4.83, "direct_absorption_at_589_nm_per_μm": 0, "efficiency_of_an_ideal_solar_cell_0.5_μm_thick_by_direct_absorption_percent": 0.7}, "ground_state": {"method": "r²SCAN+rVV10", "program": "dft", "energy_above_hull_meV_per_atom": 31, "magnetic_order": "ferromagnetic", "kind_of_order_is_decided_in_this_method": false}, "notes_on_the_results": {"notes": ["Every transition is moved up by 2.38 eV, which makes the least direct gap 3.12 eV, as in HSE06. The band gap in HSE06 is 3.09 eV, and without phonons nothing is absorbed between the two.", "The transition across r²SCAN+rVV10's least direct gap, at a point near k = (0.12, 0.21, 0.35), is forbidden or nearly so: its Kane energy 2|p|²/m is under 0.01 eV. No transition at that point up to 3.0 eV higher has a mean Kane energy of 1 eV.", "The polarisations' onsets lie close together: their spread, from where one reaches 1 per μm to where all do, is 0.01 eV.", "Up to 10 eV, the mean ε₂, smoothed by 0.1 eV, has 5 peaks, of which the lowest in energy and the most prominent are 0.36 at 4.9 eV, 1.0 at 7.1 eV, 1.3 at 7.7 eV and 2.6 at 9.2 eV.", "Sunlight (AM1.5G) offers 1.4 mA/cm² above the band gap of 3.09 eV, of which a film 500 nm thick on a mirror, with no reflection at its front, absorbs 0.3. With only the radiative loss of a perfect absorber with that gap, a film's efficiency would be 0.7%. That is as uncertain as the absorption near the edge.", "The shift exceeds the gap that it corrects, so the strength of the absorption near the edge is uncertain. Where that absorption is strong, the index is uncertain too, even at long wavelengths. In a magnet one shift for all transitions is crude, and those within an ion's own shell, which colour many such crystals, are missing. Its magnetic order, with its orbitals, has less symmetry than the given structure, and so adds to any difference between polarisations. Domains, or warmth, would average that part out. With Am, spin–orbit coupling could lower the edge by anything from almost nothing to about 1.2 eV, and no value from this spectrum is corrected for that. If p, d or f levels of Am form a band edge, spin–orbit coupling mixes them, which can brighten a weak or forbidden transition, though not one that parity forbids. r²SCAN+rVV10 misplaces the f levels of Am, so the transitions from or to them are unreliable.", "The order of its spins splits polarisations that the given structure makes alike, so the spread of the onsets is unsure, and the birefringence may owe something to that order.", "The remaining notes are on the crystal's structure and ground state.", "The magnetic order is undecided, since the lowest states are too close to rank with confidence.", "A distortion to a lower symmetry strains the crystal by up to 1.3% and shifts atoms by up to 0.04 Å, which is averaged out in the structure that is given."]}, "run_times": {"this_property": ["HSE06 single point with band energies, 2 runs (10 atoms, 3×3×3 k-mesh, bands at 8 k-points, spin-polarised): 2.5 to 3.8 min each on 16 vCPUs (Intel Xeon).", "PBEsol+U single point, 2 runs (10 atoms, 12 k-points, spin-polarised): 12 to 24 s each on 4 vCPUs (Intel Xeon).", "PBEsol+U search for the lowest filling of the orbitals (10 atoms, 12 k-points, spin-polarised, light settings): 37 s on 4 vCPUs (Intel Xeon).", "r²SCAN+rVV10 single point with independent-particle optics, 2 runs (10 atoms, 168 k-points, spin-polarised): 3.7 min (1 k-point for the optics, 28 empty bands) and 4.9 min (60 empty bands, k·p interpolation between the k-points) on 16 vCPUs.", "Together these used 4.1 vCPU-hours."]}}